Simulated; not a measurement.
{"material": "amorphous La₅₀Hf₂₈Nb₂₂ oxide", "family": "optical oxide films and glasses", "design": {"base": "La", "second": "Nb", "second_percent": 22, "third": "Hf", "third_percent": 28, "fourth": null, "fourth_percent": 0}, "nominal_atomic_percent": {"Hf": 9.79, "La": 17.48, "Nb": 7.69, "O": 65.03}, "method": "One cell of this glass, which learned potentials quenched from the melt and DFT then relaxed. One cell's values scatter about the glass's. Springs kept the hot anions from pairing. So fast a quench leaves more disorder than a real glass has, and the composition may really crystallise or unmix. VASP then calculated the cells in r²SCAN+rVV10 at one k-point, without spin. A learned potential proposes how the ions follow a strain or a field, and directions in which it slides are pinned. That can leave one cell's modulus a fifth too high. The moduli are Voigt's averages, an upper bound. Neighbours are counted within 1.32 times the cation's usual distance to its three nearest anions, and their means are over the cations. The mean bond length averages each kind of bond's median. The formation energy is from the elements' crystals and molecules, with no correction. The electrons' responses are plain r²SCAN's. The spectrum is of independent electrons on a finer mesh, with the empty bands raised by HSE06's shift. Tauc's line is fitted where α is 30,000 to 200,000 per cm, and no gap is given where it ends well below the cells' lowest transitions. The index is at 633 nm, from ε∞ in a finite field, with that spectrum's dispersion.", "check_against_measurements": {"summary": "Against measurements on dense films and bulk glasses of oxides and oxynitrides, this method's mean error, and its root-mean-square error in a change, were: density 1% low and 5% (45 cases); Young's modulus 18% low and 21% (29 cases); index 1% high and 3% (34 cases); dielectric constant κ 3% low and 37% (76 cases); Tauc gap 13% low and 23% (31 cases, and 1 with no value). Over amorphous materials of all sorts, they were 1% high and 2% for 50 bond lengths, and 1% high and 13% for 53 coordination numbers. No formation energy or thermal conductivity was compared.", "properties": {"density": {"bar": "met", "least_change_taken_as_resolved": "12%"}, "Young's modulus": {"bar": "missed, with an error in a change of 21% (23% among films), against a bar of 11% and 64% for predicting no change", "least_change_taken_as_resolved": "26%"}, "refractive index": {"bar": "missed, with an error in a change of 4.1% among films, against a bar of 3.5% and 19% for predicting no change", "least_change_taken_as_resolved": "7%"}, "dielectric constant κ": {"bar": "missed, with an error in a change of 37% (45% among films), against a bar of 15% and 90% for predicting no change", "least_change_taken_as_resolved": "57%"}, "Tauc gap": {"bar": "missed, with an error in a change of 23%, against a bar of 9% and 39% for predicting no change", "least_change_taken_as_resolved": "26%"}, "mean bond length": {"bar": "missed, with an error in a change of 2.7% among films, against a bar of 2% and 22% for predicting no change", "least_change_taken_as_resolved": "4%"}, "mean coordination number": {"bar": "missed, with an error in a change of 13% (15% among films), against a bar of 10% and 69% for predicting no change", "least_change_taken_as_resolved": "17%"}}}, "known_limit": "In the comparison with measurements, five of nine films with much La or Zr had a calculated κ of 1.6 to 1.8 times the measured one, though two of LaLuO₃ had a third too little. So a rise in κ that comes from adding either may not be real.", "atoms_in_the_cell": {"Hf": 10, "La": 17, "Nb": 7, "O": 63}, "density_g_per_cm3": 6.863, "youngs_modulus_gpa": 99.925, "mean_coordination": 6.647, "mean_bond_length_angstrom": 2.292, "formation_energy_ev_per_atom": -3.594, "bulk_modulus_gpa": 106.907, "shear_modulus_gpa": 37.168, "failures": [], "structure_from_the_learned_potential": {"cubic_cell_side_angstrom": 11.237, "positions_angstrom": {"Hf": [[2.546, 4.122, 11.209], [5.99, 7.126, 10.354], [9.911, 3.62, 4.389], [4.677, 8.512, 7.708], [5.299, 1.01, 1.711], [5.894, 3.784, 0.221], [8.99, 8.321, 10.125], [2.018, 1.318, 1.602], [10.953, 8.829, 7.086], [11.02, 0.122, 4.622]], "La": [[5.459, 1.078, 5.935], [7.717, 9.802, 5.952], [6.11, 4.307, 4.045], [2.929, 10.066, 4.035], [0.44, 3.821, 7.664], [2.111, 6.53, 5.136], [3.669, 9.585, 11.169], [4.474, 4.585, 7.366], [8.017, 7.029, 2.18], [1.466, 7.172, 9.547], [9.902, 1.498, 0.461], [11.094, 5.304, 1.802], [2.266, 11.03, 7.618], [8.29, 6.264, 6.864], [7.994, 2.98, 7.693], [6.542, 11.054, 9.672], [2.395, 2.977, 4.426]], "Nb": [[5.544, 7.494, 4.781], [9.642, 0.212, 8.211], [8.732, 5.028, 10.375], [11.224, 9.278, 1.436], [3.607, 6.378, 2.037], [8.046, 1.235, 3.229], [3.972, 1.981, 9.396]], "O": [[3.948, 0.1, 9.441], [2.686, 2.032, 10.93], [2.872, 8.904, 8.68], [6.164, 0.723, 3.579], [3.387, 10.984, 1.826], [5.527, 8.931, 9.59], [10.379, 1.913, 8.081], [9.409, 8.131, 6.095], [2.84, 7.804, 3.019], [5.468, 2.159, 8.15], [4.607, 3.121, 5.317], [9.745, 3.885, 0.204], [9.927, 10.687, 6.36], [8.51, 9.659, 8.642], [5.749, 9.265, 4.255], [6.397, 2.989, 1.986], [2.01, 5.962, 0.787], [1.436, 0.949, 3.53], [3.736, 2.166, 2.433], [6.972, 5.589, 0.36], [1.02, 10.064, 5.768], [0.517, 0.144, 0.892], [1.343, 8.651, 0.335], [3.315, 0.49, 5.643], [2.597, 2.181, 8.122], [0.399, 9.916, 3.185], [7.279, 6.678, 4.536], [7.381, 8.242, 0.166], [4.243, 3.921, 9.867], [4.503, 5.973, 5.406], [8.728, 0.833, 9.803], [1.519, 4.779, 9.596], [5.421, 6.594, 2.875], [9.779, 9.639, 0.268], [4.833, 6.623, 8.653], [7.789, 6.745, 9.248], [3.065, 5.119, 3.311], [9.049, 5.007, 3.059], [9.749, 2.132, 2.816], [10.588, 7.851, 8.918], [5.52, 10.331, 7.302], [1.213, 3.258, 1.342], [11.088, 2.044, 5.29], [4.402, 7.362, 0.385], [10.445, 7.715, 2.196], [9.555, 4.758, 8.738], [8.982, 11.027, 4.005], [5.446, 1.843, 10.993], [1.013, 7.324, 7.007], [9.64, 4.336, 6.22], [4.275, 4.686, 1.001], [6.704, 4.534, 6.625], [7.87, 0.68, 7.242], [7.302, 3.752, 9.892], [2.216, 4.539, 6.369], [6.363, 7.848, 6.587], [7.825, 0.835, 1.428], [0.047, 10.451, 8.49], [3.746, 8.398, 5.845], [7.872, 2.65, 4.623], [9.582, 6.543, 0.012], [5.595, 10.639, 0.548], [0.403, 4.584, 4.004]]}}, "structure_relaxed_by_dft": {"cubic_cell_side_angstrom": 11.199, "positions_angstrom": {"Hf": [[2.524, 4.112, 11.156], [5.951, 7.094, 10.31], [9.895, 3.587, 4.383], [4.65, 8.489, 7.688], [5.28, 0.984, 1.716], [5.874, 3.767, 0.233], [8.955, 8.285, 10.089], [2.004, 1.32, 1.591], [10.936, 8.797, 7.035], [10.964, 0.156, 4.595]], "La": [[5.452, 1.078, 5.914], [7.69, 9.778, 5.948], [6.143, 4.33, 4.047], [2.924, 10.039, 4.031], [0.453, 3.786, 7.6], [2.076, 6.482, 5.094], [3.639, 9.56, 11.123], [4.46, 4.557, 7.339], [7.985, 7.026, 2.174], [1.439, 7.135, 9.508], [9.887, 1.515, 0.46], [11.053, 5.29, 1.798], [2.239, 11.022, 7.585], [8.289, 6.268, 6.838], [7.988, 2.972, 7.663], [6.52, 11.031, 9.643], [2.419, 2.936, 4.428]], "Nb": [[5.488, 7.503, 4.753], [9.615, 0.188, 8.208], [8.691, 5.018, 10.335], [11.177, 9.251, 1.423], [3.597, 6.352, 2.013], [8.02, 1.212, 3.228], [3.974, 1.978, 9.371]], "O": [[3.923, 0.095, 9.398], [2.697, 2.024, 10.9], [2.835, 8.877, 8.647], [6.154, 0.692, 3.583], [3.391, 10.961, 1.814], [5.506, 8.899, 9.555], [10.389, 1.884, 8.143], [9.382, 8.131, 6.041], [2.843, 7.782, 3.013], [5.48, 2.15, 8.123], [4.635, 3.12, 5.297], [9.658, 3.88, 0.262], [9.918, 10.677, 6.348], [8.471, 9.628, 8.607], [5.593, 9.276, 4.21], [6.387, 2.974, 1.996], [1.979, 5.934, 0.769], [1.423, 0.946, 3.506], [3.717, 2.166, 2.43], [6.937, 5.57, 0.371], [1.026, 10.019, 5.727], [0.529, 0.127, 0.864], [1.335, 8.608, 0.327], [3.294, 0.533, 5.62], [2.601, 2.186, 8.089], [0.333, 9.918, 3.166], [7.268, 6.736, 4.502], [7.339, 8.213, 0.158], [4.253, 3.92, 9.844], [4.486, 5.963, 5.349], [8.694, 0.827, 9.798], [1.533, 4.757, 9.524], [5.404, 6.587, 2.84], [9.723, 9.601, 0.266], [4.802, 6.599, 8.605], [7.758, 6.705, 9.217], [3.027, 5.096, 3.275], [8.988, 4.943, 3.081], [9.805, 2.016, 2.892], [10.521, 7.811, 8.85], [5.5, 10.304, 7.273], [1.155, 3.228, 1.288], [11.12, 2.06, 5.346], [4.344, 7.325, 0.346], [10.412, 7.678, 2.197], [9.556, 4.731, 8.724], [8.907, 10.947, 4.024], [5.426, 1.823, 10.968], [0.991, 7.252, 6.968], [9.606, 4.321, 6.207], [4.248, 4.658, 1.004], [6.705, 4.554, 6.592], [7.869, 0.693, 7.219], [7.272, 3.736, 9.85], [2.244, 4.513, 6.333], [6.333, 7.837, 6.553], [7.82, 0.85, 1.421], [0.059, 10.383, 8.474], [3.714, 8.353, 5.833], [7.865, 2.623, 4.633], [9.578, 6.535, 11.198], [5.6, 10.579, 0.563], [0.402, 4.587, 4.0]]}}, "run_times": ["melt and quench on the learned potential PET-MAD-S 1.6 (with VASP's single points, to correct its pressure), 6 runs (97 to 103 atoms): 5,830 to 15,324 s each on 4 vCPUs (AMD EPYC).", "r²SCAN+rVV10 relaxation in VASP, 6 runs (97 to 103 atoms): 399 to 1,949 s each on 16 vCPUs (AMD EPYC, Intel Xeon).", "r²SCAN response to a field in VASP, 4 runs (103 atoms): 2,314 to 6,609 s each on 16 vCPUs (AMD EPYC, Intel Xeon).", "r²SCAN response to a field in VASP (again, by damped steps, as the Born charges had missed their sum rule) (103 atoms): 7,105 s on 16 vCPUs (AMD EPYC).", "r²SCAN+rVV10 force constants in VASP, 4 runs (103 atoms): 791 to 1,951 s each on 16 vCPUs (AMD EPYC, Intel Xeon).", "r²SCAN+rVV10 elastic constants in VASP, 6 runs (97 to 103 atoms): 1,760 to 3,124 s each on 16 vCPUs (AMD EPYC).", "HSE06 levels in VASP, 4 runs (103 atoms): 394 to 792 s each on 16 vCPUs (AMD EPYC, Intel Xeon).", "r²SCAN optical spectrum in VASP, 4 runs (103 atoms): 900 to 2,115 s each on 16 vCPUs (AMD EPYC, Intel Xeon)."]}